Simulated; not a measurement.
{"step": "AlH3(N(CH3)3)* → AlH3* + N(CH3)3*", "covered_by": "CH3O*, 12 in the cell, or 8.6 a nm²", "face": "Al₃Ta(110)", "about": "Part of a network of reactions for the thermal atomic layer deposition of Al3Ta on itself. The slab was cut from the crystal at rev-vdW-DF2's lattice (a = 3.846, c = 8.550 Å), and is 8.1 Å thick, with its lowest 57% of atoms held and Al outermost. In rev-vdW-DF2 it had the lowest surface energy of 23 endings of 9 low-index faces that aren't polar, each in its smallest cell, at chemical potentials midway between those of the film's equilibria with its two neighbouring solids. In rev-vdW-DF2's tests of this slab with Cl, CO and an adatom, a finer k-mesh than the energies' moved an energy of adsorption by up to 0.01 eV (0.7%), a wider cell (where the site was the same) by 0.01 eV (0.6%), and more held layers by 0.04 eV (2.3%), where the percentages are of those energies' mean size.", "method": "Plane-wave PAW DFT in our DFT code. rev-vdW-DF2 made the structures and vibrations, from starts that learned potentials proposed, and r²SCAN+rVV10, optB88-vdW and RPBE are single points on those structures. optB88-vdW is close kin to rev-vdW-DF2, so their agreement shows little. RPBE has no dispersion, so it binds large fragments too weakly, to the slab and to each other. A star marks what is adsorbed. Energies are electronic, with no zero-point energy unless they say so. PET-MAD ran with D3 dispersion. The slab is Al66Ta18, with its lowest 48 atoms held, in a cell of 1.40 nm² by 30 Å, with a dipole correction. Its k-mesh is 2×2 shifted for structures and 3×3 for energies, which are extrapolated from a Gaussian smearing of 0.2 eV. Each energy had a search for lower electronic states. rev-vdW-DF2's also tested for a magnet, and the other methods have spin only where it found one. In a bond or a structure the slab's atoms are marked (s) and the layer's (l), and z is from the slab's highest atom under the layer alone. Atoms count as bonded within 1.22 times the sum of their covalent radii plus 0.1 Å, and hollows of different stacking aren't told apart. Wavenumbers are with the slab held still, so by the reduced mass the stretch of a bond to one of its atoms is too low, by up to about half where that atom is much the lighter. The layer is held still too, so the stretch of a heavy atom's bond to one of its light atoms can be several times too low. The layer's copies are spectators, and whatever the equation names is added to them. Every structure has that same count, which stay whole on the slab but are arranged anew, and its energy is taken against the layer alone, as its own search arranged it, which needn't be the lowest way. What is added can squeeze the spectators into the rest of a small cell, which can cost more than on a wide face at this coverage. Only a metal atom that is added, bare or in a complex, may bond to spectators, and not if one of its ligands is their like. Any other bond to one counts as another species, and so as another step. Whether such a layer would form, or last at a process's temperature, isn't tested here. Each reactant and product is at its lowest found, in a cell of its own with the whole layer. But AlH3(N(CH3)3)* was sought by landing the free molecule, so a lower form may lie behind a barrier. A path may pass through such a form, and the values still count from the given one.", "the_layer_alone_in_rev-vdW-DF2": {"copies_by_their_bonds": {"O to 2 Al": 12}}, "search": "The learned potential PET-MAD began 18 scans and 40 guesses with the bonds half made, tried tops in 112 further arrangements of the spectators, and refined the lowest.", "known_errors": ["Against 15 barriers of small molecules on Ru, Rh, Ir and NiAl, derived from measurements (three are those of functionals that match molecular beams, one of them RPBE), the mean absolute error was 0.41 eV (46% of the mean size) in rev-vdW-DF2, 0.50 (55%) in r²SCAN+rVV10, 0.35 (39%) in optB88-vdW and 0.16 (18%) in RPBE. On average rev-vdW-DF2 put the 7 from the gas 0.56 eV (77%) too low, the 5 splittings on the surface 0.29 eV (31%) too low and the 3 recombinations 0.28 eV (22%) too high. In rev-vdW-DF2, 29 differences between them of over 0.2 eV (0.87 on average) were 58% off, and 86% had the right sign. So rev-vdW-DF2 missed our pass mark (0.2 eV and 25%, with differences under 50% off and 85% right in sign). RPBE met it. Trends between faces are barely tested. No measured case had a halogen, a precursor or a large ligand, or was on Mo or a silicide.", "In all 26 whole reactions that were checked against tabulated enthalpies (of metal halides, carbonyls and RuO₄), all four methods put the way from the gaseous precursor to the film too far uphill, by a mean 1.6 to 1.9 eV a molecule (47% to 57% of the mean size). Their spread doesn't show this error, and how it's shared among the steps is unknown.", "That check is of clean faces. Among spectators only two values were checked, water's binding among O on Ru and CO's barrier to burning among O on Rh (with 0.44 of a layer, against the measured 0.5), and the mean absolute error was 0.18 eV (20% of the mean size) in rev-vdW-DF2, 0.33 (37%) in r²SCAN+rVV10, 0.18 (21%) in optB88-vdW and 0.27 (30%) in RPBE. These are too few for a pass.", "A lower arrangement may exist. A fragment that is no step's reactant has seldom had such a start.", "Of 161 random states and tops on covered faces, a search twice as long from another seed found one lower by over 0.1 eV for 29 (18%), by 1.12 eV at most, and only a higher one for 25. It found one for 1 of the 2 that had none.", "In 14 random cases with no spin in the narrower cells, VASP's r²SCAN+rVV10 gave the saddles' heights over their two ends within 0.008 eV of this program's on average (1.0% of their mean size), and 0.04 eV at worst."], "outcome": "Its barrier is unknown, which doesn't show that the step is slow. At the top that was found, a spectator had reacted or been pushed off, or an atom of the slab had left its site. That may mean that the layer leaves it no room or reacts with it, or only that the search failed.", "notes": ["AlH3(N(CH3)3)* is bound differently on the clean face (Al to 4 Al and 1 Ta; H to 1 Al (×3)), so the two faces' values are of unlike states."], "doubts": ["Some of these results are doubtful; see the notes after them."], "notes_on_the_results": {"doubts": ["In rev-vdW-DF2 2 of 5 starts of AlH3(N(CH3)3)* didn't stay as they were. The lowest of those became AlH3* + N(CH3)3*, 0.38 eV below the given state, which may be short-lived.", "On PET-MAD 16 of 56 starts of AlH3(N(CH3)3)* broke up, so it may split where it reaches the slab, as most of those starts put it in a ready hole in the layer. Its state is only the lowest that stayed whole."]}, "run_times": ["a search for a fragment's layers with the learned potential PET-MAD (194 atoms): 5,577 s on 16 vCPUs (Intel Xeon).", "anneals by molecular dynamics, and relaxations with a learned potential, and not DFT (144 atoms): 123 s on one shared H100.", "relaxations with a learned potential, and not DFT (144 atoms): 2 s on one shared H100.", "rev-vdW-DF2 relaxation of a slab in our DFT code, 4 runs (144 atoms): 118 to 243 s each on 16 vCPUs (AMD EPYC).", "rev-vdW-DF2 single point on a slab in our DFT code, with a search for lower electronic states, 4 runs (144 to 161 atoms): 79 to 410 s each on 16 vCPUs (AMD EPYC, Intel Xeon).", "a search for a fragment's poses with the learned potential PET-MAD (101 atoms): 1,610 s on 16 vCPUs (AMD EPYC).", "a search for a step's saddles with the learned potential PET-MAD, 2 runs (101 to 161 atoms): 1,665 to 3,147 s each on 16 vCPUs (AMD EPYC).", "a search for a fragment's poses among spectators with the learned potential PET-MAD (161 atoms): 2,313 s on 16 vCPUs (Intel Xeon).", "rev-vdW-DF2 search for a saddle and its ends in our DFT code, with the learned potential PET-MAD choosing the steps (161 atoms): 3,008 s on 16 vCPUs (AMD EPYC).", "r²SCAN+rVV10 single point on a slab in our DFT code, with a search for lower electronic states, 2 runs (144 to 161 atoms): 235 to 327 s each on 16 vCPUs (AMD EPYC, Intel Xeon).", "optB88-vdW single point on a slab in our DFT code, with a search for lower electronic states, 2 runs (144 to 161 atoms): 282 to 295 s each on 16 vCPUs (Intel Xeon).", "RPBE single point on a slab in our DFT code, with a search for lower electronic states, 2 runs (144 to 161 atoms): 52 to 54 s each on 16 vCPUs (AMD EPYC).", "rev-vdW-DF2 force constants of an adsorbate by finite differences in our DFT code, 3 runs (161 atoms): 804 to 1,299 s each on 16 vCPUs (AMD EPYC, Intel Xeon)."]}